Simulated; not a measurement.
{"formula": "CoNbO4", "space_group": "C2/m", "property": "surface energy and band edges", "of": {"face": "(0 1 0)", "termination": "CoNbO4, with CoNbO4 at 1.90 Å beneath it as cut"}, "method": {"name": "r²SCAN+U (U = 2.3 eV on Co) on a slab, with HSE06 for the band edges that are marked so", "program": "dft", "known_error": "In our tests on ten faces, ionisation energies were on average 0.4 eV off in HSE06 and 0.8 in r²SCAN, and up to 1.1 and 1.7 too low (MgO), and seven faces' affinities 0.3 and 0.4 eV off on average, and up to 0.9 and 1.2; the surface energy is untested. No slab in those tests had a U."}, "notes": ["The slab has no spin, so any moment that Co would take up at the face is left out.", "The band edges are the crystal's own, and leave out the face's states in the gap.", "The cut breaks 5.4 Co–O (1.94 Å) and 5.4 Nb–O (1.98 Å) bonds per nm², for the two new faces together.", "With a U, the d or f electrons at a face may have several states, and no other was sought.", "The slab is bare and stoichiometric. A learned potential (PET-OMat) chose its cut and starting positions, from which r²SCAN+U relaxed it, with its middle held. A reconstruction may have been missed.", "The remaining notes are on the crystal's structure and ground state.", "In a compound of low-spin Fe, Co or Ni without moments, the gap in r²SCAN+U can be too wide as well as too narrow."], "caution": "Some of these results are doubtful; see the notes after them.", "values": {"surface_energy_J_per_m2": 1.29, "ionisation_energy_eV": 6.83, "electron_affinity_eV": 4.7, "ionisation_energy_hse06_eV": 7.57, "electron_affinity_hse06_eV": 4.19, "gap_at_face_eV": 1.33, "filled_surface_states_above_valence_top_eV": 0.62, "empty_surface_states_below_conduction_bottom_eV": 0.18, "tensile_surface_stress_averaged_over_directions_N_per_m": 1.4, "outer_atoms_move_out_from_slab_middle_A": {"Co": -0.05, "Nb": -0.1, "O": {"least": -0.04, "greatest": 0.25}}}, "structure": {"cell": {"a": 12.075, "b": 3.803, "c": 6.456, "beta": 107.86}, "sites": [["Co", "4i", 0.2052, 0, 0.3283], ["Nb", "4i", 0.1049, 0, 0.7365], ["O", "4i", 0.0569, 0, 0.3625], ["O", "4i", 0.1438, 0, 0.026], ["O", "4i", 0.2639, 0, 0.6395], ["O", "4i", 0.3587, 0, 0.3025]], "relaxed_in": "r²SCAN+U (U = 2.3 eV on Co)", "starting_structure": "a measured one from the Crystallography Open Database", "slab": {"atoms": 108, "thickness_A": 17.1, "surface_cell": {"a": 6.46, "b": 11.82, "gamma": 103.5}}}, "ground_state": {"method": "r²SCAN+U", "program": "dft", "energy_above_hull_meV_per_atom": 48, "magnetic_order": "none"}, "notes_on_the_results": {"notes": ["The band edges in HSE06 rest on its gap for the crystal, of 3.37 eV. If this gap lies between the filled and the empty d levels of Co, HSE06 may overstate it, since in pyrite it sets such levels over 1 eV farther apart than GW does (Zhang and Jiang, 2021, Front. Chem. 9, 747972)."]}, "run_times": {"this_property": ["The learned potential PET-OMat, first guess at the structure, which DFT may not use (12 atoms): 8 s on 4 vCPUs (Intel Xeon).", "The learned potential PET-OMat, screening and relaxations of candidate slabs, 3 runs (at most 128 atoms): from 49 s (1 face) to 7.5 min (15 faces) on 16 vCPUs (AMD EPYC), summing to 10 min.", "r²SCAN+U relaxation in a fixed cell, 6 runs (cell with vacuum): from 13 s (24 atoms, 15 k-points, 6 steps) to 57 s (108 atoms, 6 k-points, 7 steps) on 16 vCPUs (AMD EPYC), summing to 2.6 min.", "r²SCAN+U single point, 7 runs: from 12 s (12 atoms, 144 k-points) to 35 s (24 atoms, 24 k-points, cell with vacuum) on 4 vCPUs (AMD EPYC), summing to 2.4 min.", "r²SCAN+U single point, 5 runs (cell with vacuum): from 18 s (36 atoms, 36 k-points) to 34 s (108 atoms, 8 k-points) on 16 vCPUs (AMD EPYC), summing to 2.0 min.", "r²SCAN+U single point with band energies, 3 runs (cell with vacuum): from 29 s (36 atoms, 36 k-points, bands at 32 k-points) to 81 s (108 atoms, 8 k-points, bands at 17 k-points) on 16 vCPUs (AMD EPYC), summing to 2.3 min.", "r²SCAN+U single point with band energies (12 atoms, 72 k-points, bands at 1 k-point): 8 s on 4 vCPUs (AMD EPYC).", "HSE06 single point with band energies (12 atoms, 72 k-points, bands at 3 k-points): 18 s on 16 vCPUs (AMD EPYC).", "HSE06 single point, 3 runs (cell with vacuum): from 25 s (24 atoms, 8 k-points) to 98 s (72 atoms, 4 k-points) on 16 vCPUs (AMD EPYC), summing to 2.5 min.", "Together these used 5.6 vCPU-hours.", "These runs were for 3 cuts of its faces together."]}}